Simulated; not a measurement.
{"formula": "CsK4Br5", "space_group": "Immm", "property": "band gap", "method": {"name": "HSE06, without phonons or spin–orbit coupling, but for the values that name the coupling", "program": "dft"}, "notes": ["The change that spin–orbit coupling makes to the gap is from HSE06 made self-consistent with it."], "structure": {"cell": {"a": 4.691, "b": 6.745, "c": 23.736}, "sites": [["Cs", "2a", 0, 0, 0], ["K", "4i", 0, 0, 0.2056], ["K", "4i", 0, 0, 0.398], ["Br", "2d", 0.5, 0, 0.5], ["Br", "4j", 0.5, 0, 0.1116], ["Br", "4j", 0.5, 0, 0.302]], "relaxed_in": "r²SCAN+rVV10", "starting_structure": "a calculated one from the Alexandria database"}, "values": {"band_gap_eV": 5.56, "gap_type": "direct", "valence_top_at": "Γ", "conduction_bottom_at": "Γ", "least_direct_gap_eV": 5.56, "band_gap_with_spin_orbit_eV": 5.39, "least_direct_gap_with_spin_orbit_eV": 5.39}, "ground_state": {"method": "r²SCAN+rVV10", "program": "dft", "energy_above_hull_meV_per_atom": 24, "band_gap_eV": 4.91, "magnetic_order": "none"}, "notes_on_the_results": {"on_the_method": {"known_error": "In our tests on ten ionic halides to which it gave 4 to 6 eV, HSE06 was 1.1 to 2.6 eV narrower than the measured band gap."}}, "run_times": {"this_property": ["HSE06 single point with band energies (10 atoms, 15 k-points, bands at 7 k-points): 15 s on 16 vCPUs (Intel Xeon).", "r²SCAN+SOC single point with band energies (10 atoms, 15 k-points, with a search for the band edges over many further k-points): 11 s on 16 vCPUs (Intel Xeon).", "HSE06+SOC single point (10 atoms, 15 k-points): 41 s on 16 vCPUs (Intel Xeon).", "r²SCAN single point, 2 runs (10 atoms): 8 s (25 k-points) and 17 s (120 k-points) on 4 vCPUs (Intel Xeon).", "r²SCAN single point with band energies, 2 runs (10 atoms, 25 k-points): 13 s (bands at 21 k-points) and 23 s (bands at 59 k-points) on 4 vCPUs (Intel Xeon).", "Together these used 22 vCPU-minutes."]}}